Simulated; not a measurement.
{"formula": "Y2TeSe2", "space_group": "Immm", "property": "point defect", "of": {"defect": "F on Te's site"}, "method": {"name": "DD-RSH-CAM supercell at one k-point, with the atoms held where r²SCAN+rVV10 left them after a search in PBEsol, and corrected for its size", "program": "VASP 6.6.1, with our DFT code for the band gap and the permittivities, and pydefect 0.10.1 for the correction", "known_error": "Seventeen donors' levels were 0.19 eV from measured ones on average, but the six deeper than 0.1 eV were 0.4 off and the worst 1.7."}, "notes": ["Charges from +1 to −1 were calculated, in a supercell of 50 atoms whose images lie 12.0 Å apart. There, at one mean-value k-point, away from Γ, VASP relaxed eleven defect structures with PBEsol, and then, with r²SCAN+rVV10, the best at each charge that the defect held. A relaxation stops, often at its first step in the second functional, once it is predicted to gain under 4 meV more in the first or 8 meV in the second, and that gain is counted. One that runs out of steps may have up to 50 meV left. The size correction (after Kumagai and Oba) uses a static permittivity of 11.9 to 16.4 by axis.", "Only the nearest neighbours are listed, so longer bonds may be left out.", "A shallow level's depth isn't the hybrid's own, since the model takes its mass and permittivity from the study in r²SCAN.", "The remaining notes are on the crystal's structure and ground state.", "The gap in r²SCAN+rVV10 is typically 20 to 30% too narrow, by our tests.", "With spin–orbit coupling a gap in r²SCAN+rVV10 is usually too narrow, so it needn't be nearer the real one than the gap without."], "caution": "Some of these results are doubtful; see the notes after them.", "structure": {"cell": {"a": 4.225, "b": 5.631, "c": 13.301}, "sites": [["Y", "4i", 0, 0, 0.1658], ["Te", "2b", 0, 0.5, 0.5], ["Se", "4j", 0.5, 0, 0.3096]], "relaxed_in": "r²SCAN+rVV10", "starting_structure": "a calculated one, made by putting other elements into a structure from the Materials Project or the Crystallography Open Database and relaxing it with the learned potential PET-OMat"}, "values": {"host_band_gap_eV": 2.42, "stable_charges": [1, 0], "transition_levels": [{"charges": "+1/0", "above_valence_band_eV": 2.39, "below_conduction_band_eV": 0.03, "kind": "shallow donor"}]}, "ground_state": {"method": "r²SCAN+rVV10", "program": "our DFT code", "energy_above_hull_meV_per_atom": 14, "magnetic_order": "none"}, "notes_on_the_results": {"notes": ["VASP then ran DD-RSH-CAM on two of the defect's structures and on the perfect cell, with the atoms held. Those are the states that were stable in r²SCAN or might become so, and the hybrid hasn't tested any other charge. The valence-band top is the perfect cell's highest level, moved by r²SCAN's step from its k-point to the true top, and the gap of 2.4 eV is DD-RSH-CAM's by our DFT code. These values leave out spin–orbit coupling, which narrows the ground state's gap by 0.15 eV. DD-RSH-CAM's share of exact exchange falls from 100% at short range to 15% at long range, which is the inverse of the crystal's electronic permittivity, and is half way between at 0.4 Å.", "As the Fermi level rises through the gap, the defect's charge goes from +1 to 0. (+1/0) is shallow: no deeper state of its electron was found, and a hydrogen-like model with a calculated band mass of 0.4 free-electron masses binds it by roughly 0.027 eV. No negative state was found to be stable in the gap.", "Counting from the valence-band top, the study from r²SCAN+rVV10's energies, in HSE06's gap of 2.1 eV, has (+1/0) shallow, about 0.027 eV from the conduction-band bottom by a hydrogen-like model.", "At a charge of +1, it has 2 Y at 2.23 Å, where Te had 4 Y at 3.05 Å (of which 2 Y are now 4.14 Å away), and lies 1.1 Å off the site.", "In DD-RSH-CAM some of the charge is in a band at a charge of 0, so that state is left out.", "At a charge of −1 the extra electrons spread widely from each of the search's usual starting structures that settled in PBEsol, whose conduction band lies too low. So four distorted starting structures were relaxed again at a k-point where that band lies 0.27 eV higher. None gave a settled structure with those electrons localised in the gap. A DX centre isn't ruled out.", "These further numbers aren't settled. A state at a charge of 0 isn't counted, since some of the charge is in a band. If it is counted, then by DD-RSH-CAM's own states, at +1 and 0, (+1/0) lies 0.03 eV inside the conduction band. The energy of so spread an electron depends on the cell. At its one k-point, the perfect crystal's lowest empty level lies 0.41 eV above the conduction-band bottom, and the electron gains up to 0.23 eV by exchange with itself."]}, "run_times": {"this_property": ["Our DFT code, r²SCAN DFPT permittivity and Born charges with their ground state (5 atoms, 96 k-points, further k-points of its own for the field's response): 31 s on 4 vCPUs (Intel Xeon 6975P-C).", "Our DFT code, RPA@r²SCAN dielectric matrix at one q-point with its ground state (5 atoms, 9 k-points, 660 empty bands, 150 eV screening cutoff): 12 s on 16 vCPUs (Intel Xeon).", "Our DFT code, DD-RSH-CAM single point (5 atoms, 72 k-points): 29 s on 16 vCPUs (Intel Xeon).", "Our DFT code, DD-RSH-CAM's screened stand-in single point with band energies (5 atoms, 72 k-points, bands at 5 k-points): 66 s on 16 vCPUs (Intel Xeon).", "Our DFT code, r²SCAN single point, 2 runs (5 atoms): 6 s (64 k-points) and 6 s (240 k-points) on 4 vCPUs.", "Our DFT code, r²SCAN single point with band energies, 2 runs (5 atoms, 64 k-points): 5 s (bands at 9 k-points) and 10 s (bands at 78 k-points) on 4 vCPUs.", "Our DFT code, HSE06 single point with band energies (5 atoms, 72 k-points, bands at 5 k-points): 83 s on 16 vCPUs (Intel Xeon).", "Our DFT code, r²SCAN single point with band energies (5 atoms, 135 k-points, bands at 4 k-points): 10 s on 4 vCPUs (Intel Xeon).", "Our DFT code, r²SCAN DFPT Γ-point phonons, permittivity and Born charges with their ground state (5 atoms, 96 k-points, further k-points of its own for the field's response): 27 s on 16 vCPUs (Intel Xeon).", "pydefect, finite-size charge corrections, 10 runs: 1 to 2 s each on 4 vCPUs (AMD EPYC), summing to 19 s.", "Its runs, timed or not, include those on the perfect crystal, and the semilocal search for the defect's structures."]}}